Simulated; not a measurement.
{"formula": "SbTeI", "space_group": "C2/m", "property": "relaxed structure and ground state", "method": {"name": "r²SCAN", "program": "VASP 6.6.1", "in_general": "The crystal is relaxed with density functional theory in VASP, a plane-wave PAW code, using r²SCAN, a meta-GGA functional, with spin. DFT starts from a learned potential's guess (PET-MAD or PET-OMat) where that lies near the starting structure, and from the starting structure too where the guess goes far. A few collinear magnetic orders are tried wherever a moment survives, and the relaxation keeps the starting symmetry unless such an order lowers it. All this is at 0 K, for perfectly ordered crystals, without zero-point energy, spin–orbit coupling, a Hubbard U or long-range dispersion forces. VASP gives the energies, forces and stresses, and our own optimiser moves the atoms and the cell, with the stress corrected for the finite cutoff.", "caveats": ["Spin–orbit coupling, which is left out, may narrow this gap. In our tests on 207 iodides, pooled over methods from PBE and r²SCAN to hybrids and G₀W₀, it took 0.2 eV off the gap in the median, and up to 0.5.", "It is sometimes given in P-1, a subgroup of this structure's C2/m."]}, "values": {"volume_Å3_per_atom": 37.8, "density_g_per_cm3": 5.51, "formation_energy_eV_per_atom": -0.266, "cohesive_energy_eV_per_atom": 2.28, "band_gap_eV": 1.01, "least_direct_gap_eV": 1.38, "magnetic_order": "none"}, "structure": {"cell": {"a": 14.344, "b": 4.289, "c": 9.621, "beta": 129.97}, "sites": [["Sb", "4i", 0.1315, 0, 0.2588], ["Te", "4i", 0.1806, 0, 0.5955], ["I", "4i", 0.4242, 0, 0.1367]], "relaxed_in": "r²SCAN", "starting_structure": "a measured one from the Crystallography Open Database", "before_relaxation": {"space_group": "C2/m", "cell": {"a": 13.676, "b": 4.228, "c": 9.194, "beta": 128.59}, "sites": [["Sb", "4i", 0.1342, 0, 0.2534], ["Te", "4i", 0.174, 0, 0.5944], ["I", "4i", 0.4184, 0, 0.1365]]}}, "measured": ["Measured at an unlisted temperature: a = 13.676 Å, b = 4.228 Å, c = 9.194 Å and β = 128.59° (Ibanez et al., Journal of Solid State Chemistry, 1983; COD 1008205). The relaxed volume is 9.2% larger. In the measured cell, the relaxed fractional coordinates put every atom within 0.09 Å of its measured place."], "notes_on_the_results": {"notes": ["Relaxed SbTeI: space group C2/m, 6 atoms in the primitive cell, 37.80 Å³ per atom, 5.51 g/cm³", "Neighbours: Sb has 3 Te (1 at 2.84 and 2 at 3.00 Å) and 2 I at 3.21 Å [SbTe₃I₂ square pyramid]. Te has 3 Sb (1 at 2.84 and 2 at 3.00 Å). I has 2 Sb at 3.21 Å (84° apart). The shortest Sb–Sb distance is 3.86 Å.", "The strongest bonds, judged by their lengths, form chains, and the shortest contact between those is Sb–Sb at 3.86 Å.", "Formation energy: −0.266 eV per atom, from rhombohedral Sb (space group R-3m), trigonal Te (space group P3_121) and solid I₂ (space group Cmce).", "Magnetism: no moments survive from a start with parallel spins.", "Band gap (r²SCAN): 1.01 eV, indirect, from a point near k = (0.01, 0.15, 0) to the zone-boundary point k = (0, 0, 0.5). The least direct gap is 1.38 eV, at the zone-boundary point k = (1, 0, −0.5). Spin–orbit coupling, which is left out, may narrow this gap. In our tests on 207 iodides, pooled over methods from PBE and r²SCAN to hybrids and G₀W₀, it took 0.2 eV off the gap in the median, and up to 0.5. Here k is in the reciprocal axes of the conventional cell."]}, "run_times": {"this_calculation": ["VASP, r²SCAN single point (6 atoms, 24 k-points, spin-polarised, light settings): 81 s on 4 vCPUs (Intel Xeon).", "The learned potential PET-OMat, finite-difference Hessian to precondition DFT's relaxation, 2 runs (6 atoms): 8 s each on 4 vCPUs (AMD EPYC).", "VASP, r²SCAN relaxation, 2 runs (6 atoms): 2.7 min (48 k-points, 4 steps) and 2.8 min (81 k-points, 3 steps) on 16 vCPUs (AMD EPYC).", "VASP, r²SCAN single point with band energies (6 atoms, 48 k-points, bands at 128 k-points): 6.3 min on 4 vCPUs (Intel Xeon).", "Together these used 2.0 vCPU-hours."]}}